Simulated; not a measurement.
{"formula": "LuMoO4Cl", "space_group": "P-1", "property": "electric field gradients and quadrupole couplings", "method": {"name": "r²SCAN", "program": "dft", "known_error": "In our tests on 74 crystals, 83 quadrupole couplings of various elements lay typically 10% from the measured ones, and within 25% four times in five, though small ones can be far off."}, "notes": ["The gradients are for atoms at rest. Vzz is the tensor's principal value of largest size. A coupling is the size of eQVzz/h, for the isotope's tabulated quadrupole moment Q (Stone, IAEA, INDC(NDS)-0833, 2021). A site's number counts its element's sites in the structure's order.", "Spin–orbit coupling is left out, which can move the gradients at and beside Lu. In our tests it moved some heavy elements' by next to nothing, and Bi's in Bi₂Se₃ by over half.", "The remaining notes are on the crystal's structure and ground state.", "In a wide-gap oxide of Ti, V, Nb, Ta, Mo or W, the gap in r²SCAN is typically 0 to 15% below the measured edge of absorption, by our tests."], "caution": "Some of these results are doubtful; see the notes after them.", "values": {"sites": {"Lu": {"Vzz_1e21_V_per_m2": -10.9, "asymmetry": 0.51, "isotope": "175Lu", "quadrupole_coupling_size_MHz": 918, "highest_NQR_line_MHz": 191}, "Mo": {"Vzz_1e21_V_per_m2": 3.71, "asymmetry": 0.32, "isotope": "95Mo", "quadrupole_coupling_size_MHz": 1.97, "highest_NQR_line_MHz": 0.581}, "O1": {"Vzz_1e21_V_per_m2": 2.81, "asymmetry": 0.98, "isotope": "17O", "quadrupole_coupling_size_MHz": 1.74, "highest_NQR_line_MHz": 0.461}, "O2": {"Vzz_1e21_V_per_m2": 2.81, "asymmetry": 0.55, "isotope": "17O", "quadrupole_coupling_size_MHz": 1.74, "highest_NQR_line_MHz": 0.495}, "O3": {"Vzz_1e21_V_per_m2": 2.93, "asymmetry": 0.63, "isotope": "17O", "quadrupole_coupling_size_MHz": 1.82, "highest_NQR_line_MHz": 0.511}, "O4": {"Vzz_1e21_V_per_m2": 3.83, "asymmetry": 0.78, "isotope": "17O", "quadrupole_coupling_size_MHz": 2.37, "highest_NQR_line_MHz": 0.65}, "Cl": {"Vzz_1e21_V_per_m2": 4.41, "asymmetry": 0.81, "Vzz_axis": "at 41° to its shortest bond (to Lu)", "isotope": "35Cl", "quadrupole_coupling_size_MHz": 8.71, "highest_NQR_line_MHz": 4.81}}}, "structure": {"cell": {"a": 5.879, "b": 6.468, "c": 6.848, "alpha": 73.78, "beta": 77.56, "gamma": 70.9}, "sites": [["Lu", "2i", 0.2414, 0.2, 0.3693], ["Mo", "2i", 0.3799, 0.3554, 0.7667], ["O", "2i", 0.0941, 0.5207, 0.6954], ["O", "2i", 0.3537, 0.2483, 0.0318], ["O", "2i", 0.4206, 0.4774, 0.3011], ["O", "2i", 0.4789, 0.1325, 0.6281], ["Cl", "2i", 0.007, 0.0282, 0.7297]], "relaxed_in": "r²SCAN", "starting_structure": "a calculated one from the Materials Project"}, "ground_state": {"method": "r²SCAN", "program": "dft", "energy_above_hull_meV_per_atom": 0, "magnetic_order": "none"}, "notes_on_the_results": {"notes": ["By Löwdin's projections, Cl's p orbital along the axis of Vzz holds 1.77 electrons, and the two across it 1.86 each on average. These counts move charge from anions to cations, so they compare only between sites with like neighbours, and to about 0.03 electron. In our tests an imbalance of under 0.2 electron followed the gradient poorly.", "Where the asymmetry is near 1, Vzz's sign and axis say little."]}, "run_times": {"this_property": ["r²SCAN single point with electric field gradients (14 atoms, 192 k-points): 15 s on 16 vCPUs (AMD EPYC).", "r²SCAN single point (14 atoms, 192 k-points): 17 s on 16 vCPUs (AMD EPYC).", "Together these used 8.5 vCPU-minutes."]}}